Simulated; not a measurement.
{"what": "Modifying a surface, as before an etch: N replaced by 3 F, on a rearranged form of amorphous Si₃N₄ with F and NH", "coverage": "4 exchanges in the cell, which is 3.4 per nm²", "series": "The coverage changes, through 1, 2, 3, 4 and 6 in the cell.", "method": "Plane-wave PAW DFT in our DFT code, with a smooth cutoff centred on 570 eV, a Γ-centred 2×2 mesh, a dipole correction, and Gaussian smearing of 0.02 eV, extrapolated to zero. Slabs and gases were relaxed in r²SCAN+rVV10. RPBE, rev-vdW-DF2 and HSE06 are single points on the r²SCAN+rVV10 structures and lattice, and of those only rev-vdW-DF2 has dispersion. The cell keeps the untreated lattice, so a modified layer can be strained. Energies have no zero-point, thermal or spin–orbit terms, and none is a barrier. Each slab's energy had a search for lower electronic states, spin-polarised ones included (a lighter one in HSE06). Each gas is the lowest of a few shapes, in each functional's own lowest spin, which needn't be the measured ground state.", "starting_surface": "F₅H₁₈N₄₁Si₃₁, over 116.4 Å². The slab was cut from a glass that learned NEP potentials quenched from the melt, and that r²SCAN+rVV10 relaxed to zero stress. Its lower part is held, and the cut bonds there are capped with H. The learned PET-MAD-S 1.6 annealed both the glass and the slab's top, and r²SCAN+rVV10 then chose among several forms. This is one patch of 1.2 nm² of one glass, whose sites differ from each other and from other patches'. Its top has tetrahedra that share an edge, which may be unusually reactive. All that, and any count in its name, describes the surface as it was first made. A further search with nothing added, on learned potentials and then in DFT, found a rearranged form, which is the start here. Its energy against the first, in eV a cell, is -1.71 in r²SCAN+rVV10, -2.03 in RPBE and -1.61 in rev-vdW-DF2. Back bonds broken: 8 Si–N. New ones: 8 Si–N. Pairs of tetrahedra that share an edge, which may be unusually reactive: 7, against 5 at first. Some H has gone into the slab, down to 1.8 Å under the first form's top cation. Atoms other than H, N, O, S and halogens that lie over 1.2 Å from the first places that they best match: 5 Si (up to 2.2 Å; 1 lifted, by up to 1.9). A real surface needn't have this form.", "search": "Basin hopping with short anneals, on the learned potentials PET-MAD-XS and PET-MAD-S (1.6), which have no spin, tried 8,965 structures, with the added atoms on the surface, in its bonds and beneath it. From the lowest, 400 more were tried on another learned potential. In at least one round the lowest there didn't count, as part of its layer had come off or stood too high. The lowest from a search that began on the surface as it was first made was a start and a candidate too. The lowest structures at a neighbouring coverage (after a further search) were also tried here, first on a learned potential. The structure shown was missed by this coverage's own search, and found by a further search from a neighbouring coverage's lowest. The surface's own atoms could move, but none was added or lost beyond the exchange, which fixes only the net composition. A structure didn't count if a molecule had come off, if two like added atoms had bonded, if one lay among the held atoms, or if it stood over 6 Å above the starting top. DFT calculated 25 of them and relaxed 13, with PET-MAD-S choosing the optimiser's steps. The lowest in this cell needn't be the real surface's form, nor one that it can reach.", "known_errors": "This surface's values haven't been checked against measurements. On elemental metals, r²SCAN+rVV10 overbound 14 measured adatoms by a mean 12% of their bonds (0.41 eV), and RPBE erred by 5%. Against nine measured enthalpies of reactions among main-group gases, the bare electronic energies were off by a mean 2% (0.16 eV) in r²SCAN+rVV10, 8% in RPBE, 5% in rev-vdW-DF2 and 2% in HSE06. Against four of tungsten's fluorides, which also lack spin–orbit coupling, r²SCAN+rVV10 overbound by a mean 7% (0.9 eV). Removal energies haven't been checked against measurements, and aren't etch rates. They can jump by several eV between coverages, with how well the hole heals. Of about 1,600 whose remaining atoms another calculation also reached, a fifth were over 10% lower with the rest in its lowest known form. RPBE's removal energies can be far below the others'. In one test each on Si, TiN and HfO₂, relaxing the slabs in RPBE at its own volume raised them by 1, 5 and 19% (up to 0.65 eV), which closed under a fifth of that difference. A second search, twice as hard and from another seed, ended over 0.05 eV a cell above or below the first in 3 of 78 plain overlayers, and in 33 of 76 rebuilt layers. Those 33 differed by a median 3% of the mean reaction energy (0.04 eV), and four by over 10%. On the same structures and one k-point, VASP differed from our DFT code by a mean 0.7% in both 173 reaction energies (0.01 eV) and 100 removal energies (0.03 eV). Lower structures can still have been missed. A rebuilt layer's shift of levels depends on the structure that its search ended in, which all the methods share. In 76 such layers a second search moved it by a mean 22% (0.24 eV) in r²SCAN+rVV10, and by up to 2 eV, with a change of sign. It moved 78 plain overlayers' shifts by a mean 4%, and seven of those by 0.05 to 0.5 eV.", "lowest_structure_in_r²SCAN+rVV10": "Back bonds broken in the cell, besides those of the atoms that were exchanged: 2 (1 of them to the starting surface's bridging OH, NHₓ or F). Added atoms that lie beneath a neighbour: 1. Atoms other than H, N, O, S and halogens that lie over 1.2 Å from the starting places that they best match: 4 Si (up to 5.2 Å; 2 lifted by over 1.5 Å, and at most 2.7). New bonds among the surface's own atoms: 1 Si–N.", "reaction_energies_eV (negative is downhill)": [{"reaction": "N(surface) + 3 HF(g) → 3 F(surface) + NH₃(g)", "mean_from_the_starting_surface": {"r²SCAN+rVV10": -4.24, "RPBE": -3.5, "rev-vdW-DF2": -3.79, "HSE06": -3.83}, "methods_on_its_sign": "they agree", "mean_from_3_to_4_in_the_cell": {"r²SCAN+rVV10": -4.31, "RPBE": -3.95, "rev-vdW-DF2": -3.98, "HSE06": -4.0}}, {"reaction": "N(surface) + 3/2 F₂(g) → 3 F(surface) + 1/2 N₂(g)", "mean_from_the_starting_surface": {"r²SCAN+rVV10": -11.68, "RPBE": -10.8, "rev-vdW-DF2": -11.08, "HSE06": -11.44}, "methods_on_its_sign": "they agree"}], "taking_off_an_atom": {"about": "The energy to take one atom of the surface into the gas, alone or with ligands from within 5 Å. PET-MAD-S ranked up to 12 unlike atoms that have enough within that reach, mostly with only their own and the nearest others, and DFT relaxed what the easiest of those left behind. That had no further search, so each value is an upper bound on its reaction's energy in this cell. A lone atom was taken from a modified site. Bonds and moves are net changes, since a like atom can drop into the hole. Only these products were tried.", "from_this_surface": [{"leaves_as": "SiF₄(g)", "its_unpaired_electrons_in_r²SCAN+rVV10": 0, "energy_eV": {"r²SCAN+rVV10": 2.75, "RPBE": 1.44, "rev-vdW-DF2": 2.39, "HSE06": 2.14}, "methods_on_the_sign": "they agree", "bonds_cut": {"Si–N": 1, "Si–F": 1}, "its_ligands": "It had 3 of its 4 ligands, and took 1 from other atoms.", "atoms_tried": 5, "largest_move_of_the_rest_Å": 0.91, "with_the_rest_in_its_lowest_known_form": {"about": "Another calculation reached a lower structure of the remaining atoms, by taking SiF₄ off the surface with N replaced by 3 F (4 in the cell), in another structure of that surface. Getting there from this one may take several hops, which weren't calculated.", "energy_eV": {"r²SCAN+rVV10": 1.46, "RPBE": 0.41, "rev-vdW-DF2": 1.12, "HSE06": 0.89}}}]}, "the_modified_layer": {"about": "All in r²SCAN+rVV10, as means over each group. For the surface's own atoms, two numbers are the values before and after the modification. Bonds are judged by distance. A back bond joins two of the starting surface's atoms, other than H and terminal groups, and counts as broken once it's 25% longer or another atom has gone into it. ICOHP (more negative for a stronger covalent bond, and not a bond energy) and the bond order ICOBI come from our DFT code's own, still provisional projection, and compare only between bonds of the same elements. Bader's charges are left out where their basins are in doubt. Löwdin's depend on the projection, and show only trends.", "added_atoms": [{"atoms": "11 F, bonded to 1 Si", "height_over_those_Å": 0.68, "Bader_charge_e": -0.87, "Löwdin_charge_e": -0.47, "F–Si": {"length_Å": 1.584, "range_Å": [1.56, 1.61], "ICOHP_eV": -8.89, "ICOBI": 0.66}}, {"atoms": "1 F, bonded to 1 Si, with at least one of those over 0.6 Å above it", "height_over_those_Å": -1.1, "Bader_charge_e": -0.87, "Löwdin_charge_e": -0.48, "F–Si": {"length_Å": 1.579, "ICOHP_eV": -8.89, "ICOBI": 0.67}}], "lowest_and_highest_added_atom_over_the_starting_top_Å": [-3.37, 1.57], "mean_distance_to_the_nearest_like_added_atom_Å": {"F": 2.71}, "the_surface's_atoms": [{"atoms": "7 Si, bonded to 1 F of the added atoms", "rise_Å": 0.26, "Bader_charge_e": [3.21, 3.27], "change_of_Löwdin_charge_e": 0.15, "back_bonds_an_atom": {"before": 3.6, "kept": 2.6, "lost_in_the_exchange": 1.0}, "kept_back_bonds": {"to": "N", "length_Å": [1.747, 1.72], "ICOHP_eV": [-7.96, -8.31], "ICOBI": [0.786, 0.802]}}, {"atoms": "1 lifted Si, bonded to 2 F of the added atoms", "rise_Å": 1.77, "Bader_charge_e": [3.26, 3.34], "change_of_Löwdin_charge_e": 0.28, "back_bonds_an_atom": {"before": 3.0, "kept": 1.0, "broken": 1.0, "lost_in_the_exchange": 1.0}, "kept_back_bonds": {"to": "N", "length_Å": [1.727, 1.719], "ICOHP_eV": [-8.16, -8.28], "ICOBI": [0.805, 0.807]}}, {"atoms": "1 lifted Si, bonded to 3 F of the added atoms", "rise_Å": 2.67, "Bader_charge_e": [3.2, 3.35], "change_of_Löwdin_charge_e": 0.46, "back_bonds_an_atom": {"before": 4.0, "kept": 0.0, "broken": 1.0, "lost_in_the_exchange": 3.0, "new": {"N": 1.0}}}], "broken_back_bonds_in_the_cell": 2}, "levels_eV": {"about": "The edges are the highest filled and lowest empty levels on the mesh, from the vacuum over the top face. The whole slab's are often states of its untreated back, so the upper half's take only levels with a third or more of their weight above about the starting slab's middle, and can jump by 1 eV or more as a level crosses that share. They are a thin slab's, which may be surface states, and aren't the bulk's ionisation energy or electron affinity.", "edges": {"r²SCAN+rVV10": {"before": {"whole_slab": [-6.5, -2.21], "upper_half": [-6.5, -2.21]}, "after": {"whole_slab": [-7.26, -2.65], "upper_half": [-7.54, -1.9]}}, "HSE06": {"before": {"whole_slab": [-7.16, -2.02], "upper_half": [-7.16, -2.02]}, "after": {"whole_slab": [-7.97, -2.72], "upper_half": [-8.26, -1.76]}}}, "rise_of_the_vacuum_level_over_the_held_atoms'_potential": {"r²SCAN+rVV10": 0.71, "RPBE": 0.7, "rev-vdW-DF2": 0.68, "HSE06": 0.75}}, "other_structures": {"others_that_r²SCAN+rVV10_relaxed_to_within_0.01_to_0.2_eV_a_cell": 1, "some_with_other_sites_or_bonds (which needn't be the next lowest)": [{"r²SCAN+rVV10_energy_above_this_one_eV_a_cell": 1.51, "added_atoms": "12 F bonded to 1 Si. Broken bonds of the surface's own: 5. New ones: 3."}, {"r²SCAN+rVV10_energy_above_this_one_eV_a_cell": 3.3, "added_atoms": "12 F bonded to 1 Si. Broken bonds of the surface's own: 0."}]}, "structure": {"about": "Relaxed in r²SCAN+rVV10, in Cartesian Å, and without its 31 deepest atoms.", "cell": [[10.728, 0.0, 0.0], [0.593, 10.854, 0.0], [0.0, 0.0, 28.0]], "added": ["F 1.53 6.50 12.69", "F 7.53 1.39 11.82", "F 4.01 8.16 11.25", "F 10.22 6.94 11.22", "F 9.96 10.53 10.62", "F 3.64 1.91 10.61", "F 1.66 6.12 10.21", "F 6.21 2.84 10.18", "F 5.46 8.63 8.84", "F 2.30 1.99 8.43", "F 10.84 4.51 7.87", "F 9.78 1.57 7.74"], "others": ["F 3.24 10.30 12.40", "Si 1.06 7.08 11.31", "F 7.82 9.36 11.15", "Si 3.03 9.39 11.13", "N 1.48 8.69 11.07", "H 0.70 9.34 11.03", "F 5.68 10.78 10.77", "Si 7.43 1.85 10.33", "F 8.69 2.74 10.01", "Si 8.62 9.97 9.95", "F 7.09 7.14 9.90", "Si 4.03 0.61 9.81", "N 3.31 10.37 9.75", "H 8.95 5.34 9.31", "N 7.28 0.51 9.27", "N 9.00 8.76 8.83", "Si 7.99 7.35 8.63", "H 4.97 3.85 8.52", "N 8.85 5.91 8.48", "Si 2.53 9.83 8.31", "N 4.73 1.05 8.28", "N 0.84 10.10 8.16", "H 2.01 5.16 8.10", "N 3.03 8.16 8.09", "H 7.97 2.58 7.96", "Si 6.41 0.86 7.76", "N 4.32 3.71 7.75", "Si 10.35 8.95 7.75", "Si 4.69 7.88 7.67", "N 11.06 7.39 7.59", "Si 3.64 2.20 7.56", "Si 10.18 5.89 7.43", "N 7.26 2.29 7.29", "N 5.07 6.25 7.24", "N 2.34 5.58 7.24", "N 7.24 7.56 7.11", "Si 1.97 7.23 7.10", "Si 10.37 0.35 6.91", "Si 3.91 5.08 6.85", "N 3.07 10.49 6.83", "N 9.90 9.96 6.37", "N 7.10 10.65 6.37", "Si 6.48 6.22 6.23", "N 5.05 8.75 6.20", "Si 6.77 8.96 6.17", "N 3.02 2.18 5.97", "N 7.29 4.75 5.91", "Si 7.44 3.04 5.79", "N 9.84 5.94 5.78", "Si 3.50 9.26 5.66", "Si 2.13 0.75 5.61", "N 0.43 1.15 5.59", "N 2.37 7.85 5.54", "N 3.94 4.81 5.14", "N 9.09 3.27 4.99", "Si 8.70 4.95 4.91", "N 7.90 8.59 4.90", "N 6.38 2.14 4.84", "Si 9.29 9.66 4.78", "Si 2.89 3.43 4.77"]}, "run_times": ["r²SCAN+rVV10 relaxation of the starting surface in our DFT code, with other functionals' single points, 2 runs (95 atoms): 341 to 442 s each on 16 vCPUs (AMD EPYC, Intel Xeon 6975P-C).", "r²SCAN+rVV10 relaxations of a gas in our DFT code, with other functionals' single points, 5 runs (2 to 5 atoms): 56 to 1,851 s each on 8 vCPUs (AMD EPYC).", "relaxations with the treatment undone, on the learned potential PET-MAD-S (1.6): 133 s on 16 vCPUs (AMD EPYC 9755).", "HSE06 single points in our DFT code, from r²SCAN+rVV10's states, 2 runs (95 to 103 atoms): 28 to 55 s each on one H100.", "basin hopping on the learned potentials PET-MAD-XS and PET-MAD-S (1.6), 7 runs (103 atoms): 2,119 to 5,240 s each on 16 vCPUs (AMD EPYC, Intel Xeon).", "random changes to structures, with no calculation, 2 runs: 8 to 9 s each on 4 vCPUs (AMD EPYC).", "relaxations with a learned potential, and not DFT, 7 runs (103 atoms): 1 to 30 s each on one shared H100.", "r²SCAN+rVV10 relaxations of a coverage's candidates in our DFT code, with other functionals' single points, 2 runs (103 atoms): 701 to 1,720 s each on 16 vCPUs (AMD EPYC 9755).", "r²SCAN+rVV10 relaxations of the surfaces that products leave behind, in our DFT code, with other functionals' single points (98 atoms): 461 s on 16 vCPUs (AMD EPYC 9755)."]}